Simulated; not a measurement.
{"formula": "KCaCo2Cl8", "space_group": "P-1", "property": "orbital make-up of the electronic states", "method": {"name": "r²SCAN+U+rVV10 (U = 2.3 eV on Co), with Löwdin's projections of the states", "program": "our DFT code", "known_error": "In our tests on eleven compounds of Cr to Ni, VASP's U, which acts on other orbitals than our DFT code's, gave the d states 1 to 9 points more of the valence edge, in one made the lowest empty state another band's, and moved the d states' centre up by up to 0.4 eV and the anion's p down by up to 0.6 in the five where those were compared, while another choice of orbitals often changes a share by 10 to 60% of itself."}, "notes": ["Our DFT code projects the states on free atoms' orbitals, made orthogonal by Löwdin's method, and our own script averages over energy, so counts and shares are approximate.", "A shell's centre is the mean energy of the middle 80% of its filled states, over all its element's atoms, and its marks are the means around their 10% and 90% points. Its count includes its share of the bonds, so a formally empty shell has one too.", "Energies are from the valence-band top, and states are counted down to −12 eV, or −17 for K 3p and Cl 3p. A shell may have gaps between its marks, so its centre is a mean and needn't be a level. Weight in a distant band can pull a mark far out, and the centre too.", "The U lowers the filled states of the shell that it acts on and raises the empty ones, so these figures depend on its size.", "The shares of the highest filled and the lowest empty state are means over any states that are degenerate with them. Those within 0.3 eV can differ, since a flatter band nearby can outweigh that state.", "The rest of the states lies in shells that aren't named, such as most elements' outer s, or in no orbital, as between the atoms. Most metals' empty p shells aren't projected on, so their neighbours' counts and shares take in part of that weight.", "The empty d shell of Ca is projected on for the shares, and not for the counts.", "The d shell of Ca is wide enough to take in part of the neighbours' states, so its weight in the filled states can be too high.", "The remaining notes are on the crystal's structure and ground state.", "In our tests on five chlorides and bromides, the gap in r²SCAN with a U was up to 1.5 eV too narrow.", "r²SCAN+U+rVV10 can choose the wrong magnetic order, or give one to a crystal that really has none.", "With a U, an order of the d orbitals can distort a crystal far more than it really does."], "caution": "The crystal's structure or ground state is in some doubt; see the notes after the results.", "structure": {"cell": {"a": 6.276, "b": 6.411, "c": 9.452, "alpha": 92.19, "beta": 106.15, "gamma": 119.2}, "sites": [["K", "1a", 0, 0, 0], ["Ca", "1g", 0, 0.5, 0.5], ["Co", "2i", 0.4917, 0.2446, 0.7557], ["Cl", "2i", 0.1039, 0.2117, 0.6808], ["Cl", "2i", 0.2221, 0.4241, 0.3074], ["Cl", "2i", 0.3691, 0.7094, 0.9975], ["Cl", "2i", 0.4622, 0.899, 0.6672]], "relaxed_in": "r²SCAN+U+rVV10 (U = 2.3 eV on Co)", "starting_structure": "a calculated one from the Alexandria database"}, "values": {"filled_shells": {"K 3p": {"electrons_per_atom": 6.0, "centre_eV": -12.09, "lower_mark_eV": -12.1, "upper_mark_eV": -12.1}, "Co 3d": {"electrons_per_atom": 7.1, "centre_eV": -3.49, "lower_mark_eV": -5.2, "upper_mark_eV": -0.6}, "Cl 3p": {"electrons_per_atom": 5.6, "centre_eV": -1.88, "lower_mark_eV": -3.6, "upper_mark_eV": -0.6}}, "shares_within_0.3_eV_of_the_valence_band_top_percent": {"Cl 3p": 53, "Co 3d": 45, "Ca 3d": 1, "the rest": 1}, "shares_within_0.3_eV_of_the_conduction_band_bottom_percent": {"Cl 3p": 58, "Co 3d": 41, "the rest": 1}, "shares_of_the_highest_filled_state_percent": {"Cl 3p": 55, "Co 3d": 44, "the rest": 1}, "shares_of_the_lowest_empty_state_percent": {"Cl 3p": 58, "Co 3d": 41, "the rest": 1}, "other_spins_edge_below_the_valence_band_top_eV": 0.25, "other_spins_edge_above_the_conduction_band_bottom_eV": 5.2, "top_and_bottom_have_opposite_spins": false}, "ground_state": {"method": "r²SCAN+U+rVV10", "program": "our DFT code", "energy_above_hull_meV_per_atom": 98, "magnetic_order": "ferromagnetic", "kind_of_order_is_decided_in_this_method": false}, "notes_on_the_results": {"notes": ["The highest energy at which K 3p holds most of the states is −12.06 eV, and the next band begins 6.75 eV above that.", "The remaining notes are on the crystal's structure and ground state.", "The crystal's relaxation began in space group R-3 with 12 atoms in the primitive cell, and didn't keep that symmetry.", "The magnetic order is undecided, since the lowest states are too close to rank with confidence.", "The electrons with a U may settle in several states, and this is the lowest that a search found in this cell."]}, "run_times": {"this_property": ["Our DFT code, r²SCAN+U+rVV10 single point with density of states, 2 runs (12 atoms, 144 k-points, 770-point k-mesh for the density of states, spin-polarised): 1.8 to 4.3 min each on 16 vCPUs.", "Of these, the runs added for the analysis of the shells (methods run: r²SCAN+U+rVV10) used 69 vCPU-minutes.", "Of these, the runs added for the analysis of the band edges (methods run: r²SCAN+U+rVV10) used 29 vCPU-minutes.", "A calculation may also rest on runs that weren't added for it."]}}